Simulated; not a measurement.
{"formula": "TiNb3", "space_group": "P4/mmm", "property": "electric field gradients and quadrupole couplings", "method": {"name": "r²SCAN", "program": "dft", "known_error": "In our tests on 74 crystals, none a known magnet or with a U, 83 quadrupole couplings lay typically 10% from the measured ones, but small ones can be far off, and in four salts with nearly degenerate d orbitals Fe's Mössbauer splittings were mostly 1.6 to 3 times too large."}, "notes": ["The gradients are those of the magnetic state, whose order, uneven filling of the orbitals or slight distortion can give a site a gradient or an asymmetry that the structure's symmetry forbids.", "The remaining notes are on the crystal's structure and ground state.", "r²SCAN can give a metal moments that are too large, or that the real one lacks, and can choose the wrong order."], "caution": "Some of these results are doubtful; see the notes after them.", "values": {"sites": null}, "structure": {"cell": {"a": 3.306, "c": 6.54}, "sites": [["Ti", "1a", 0, 0, 0], ["Nb", "1b", 0, 0, 0.5], ["Nb", "2h", 0.5, 0.5, 0.2557]], "relaxed_in": "r²SCAN", "starting_structure": "a calculated one from the Alexandria database"}, "ground_state": {"method": "r²SCAN", "program": "dft", "energy_above_hull_meV_per_atom": 41, "magnetic_order": "antiferromagnetic"}, "notes_on_the_results": {"notes": ["The gradients are for atoms at rest. Vzz is the tensor's principal value of largest size, in 10²¹ V/m², and η its asymmetry. C_Q is the size of eQVzz/h, for ⁹³Nb, which has spin 9/2 and Q = −320 mb (Stone, IAEA, INDC(NDS)-0833, 2021). A site's number counts its element's sites in the structure's order. None is given as a value, since a gradient at Nb didn't settle.", "The gradient at Nb1 didn't settle, since its Vzz of about +0.27 changes by 0.08 on a coarser mesh of k-points.", "The gradient at Nb2 didn't settle, since its Vzz of about −0.20 changes by 0.08 on a coarser mesh of k-points.", "Vzz at other sites: Ti +0.14.", "At another element's site that isn't called unsure, a coarser mesh of k-points may change the gradient by up to a quarter, or by 0.04 × 10²¹ V/m² where it is small."]}, "run_times": {"this_property": ["r²SCAN single point with electric field gradients, 2 runs (8 atoms, spin-polarised): 27 s (1,280 k-points) and 48 s (2,704 k-points) on 16 vCPUs (AMD EPYC)."]}}